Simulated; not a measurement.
{"formula": "CoSe", "space_group": "P6_3/mmc", "property": "phonon-limited electrical resistivity", "method": {"name": "An attempt at harmonic phonons and their coupling to each spin's electrons by linear response in PBEsol, without spin–orbit coupling", "program": "dft", "known_error": "It leaves out magnons and disorder of the spins, and in our tests it gave 0.24 to 0.79 times the measured resistivities of seven magnets that are ordered at 300 K, and Fe's current a polarisation of 21%, against 77% measured in a film (arXiv:2412.20531)."}, "notes": ["It's in PBEsol since we don't run r²SCAN's linear response on magnets.", "The remaining notes are on the crystal's structure and ground state.", "A real form can lie above another if it is made at high pressure or temperature. DFT can also misrank two forms, as r²SCAN puts rutile above anatase, and hcp Co above bcc.", "A non-collinear magnetic order, of which none was calculated, may be lower.", "Without a U, r²SCAN can turn an insulating sulfide or selenide with moments into a metal, as r²SCAN did GaV₄S₈ in our tests, though most such metals had no gap in HSE06 either.", "r²SCAN can give a metal moments that are too large, or that the real one lacks, and can choose the wrong order."], "values": {"resistivity_300K_microohm_cm": null}, "structure": {"cell": {"a": 3.737, "c": 5.175}, "sites": [["Co", "2a", 0, 0, 0], ["Se", "2c", "1/3", "2/3", 0.25]], "relaxed_in": "r²SCAN", "starting_structure": "a calculated one from the Materials Project"}, "ground_state": {"method": "r²SCAN", "program": "dft", "energy_above_hull_meV_per_atom": 85, "magnetic_order": "ferromagnetic"}, "notes_on_the_results": {"notes": ["No value is given. PBEsol loses its moments, so the response would be of another state than the ground state's. Either state may be the real one.", "The remaining notes are on the crystal's structure and ground state.", "The crystal lies 85 meV per atom above another structure of this formula, one built by analogy with a form of MnSe, in space group F-43m."]}, "run_times": {"this_property": ["PBEsol single point (4 atoms, 180 k-points, spin-polarised): 5 s on 4 vCPUs (Intel Xeon).", "PBEsol relaxation, 2 runs (4 atoms): 13 s (700 k-points, spin-polarised, 8 steps) and 22 s (4,693 k-points, 4 steps) on 4 vCPUs (Intel Xeon).", "PBEsol relaxation (4 atoms, 4,693 k-points, spin-polarised, 2 steps): 9 s on 16 vCPUs (AMD EPYC).", "Together these used 5.1 vCPU-minutes."]}}